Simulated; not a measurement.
{"formula": "ZrCo6Ga6", "space_group": "Immm", "property": "relaxed structure and formation energy", "method": {"name": "r²SCAN", "program": "dft", "known_error": "On magnetic metals in our tests, it missed measured formation enthalpies by 0.08 eV per atom and volumes by 2% on average. Its competing phases and elements may have used any of our builds. Put on one zero, their energies agreed within 0.13 meV per atom in nine of ten, but about one magnetic run in fifty ended in another state."}, "notes": ["A learned potential took the relaxation's first steps, and DFT finished it. No distortion of lower symmetry was looked for, except any that an order of spins or orbitals brings, so the crystal may be unstable against one.", "The hull is built from a list of measured and predicted phases of these elements, in the same method. Most of those were relaxed by a learned potential and then loosely by DFT, which in a few left the potential's cell as it was.", "In our tests the cohesive energies of 22 transition metals missed by 0.4 eV per atom on average, and a compound carries its elements' errors in proportion.", "A label such as Co1 counts that element's sites, in the structure's order.", "The formation energy is relative to ω-Zr (lower in r²SCAN than its usual form), ferromagnetic fcc Co (lower in r²SCAN than its usual form) and α-Ga.", "r²SCAN puts the magnetic metals Cr, Fe and Co too low in energy beside many of their compounds, so one that has been made can seem unstable, most of all where that element is among its competing phases. In our tests, the formation energies of CoSb, Co₂P, Zr₂Co, HfCo₂, FeGe, FeSi and Cr₃Si lay about 0.1 to 0.2 eV per atom above measured ones, but those of Pt's alloys with Cr or Fe (CrPt₃, FePt, FePt₃ and Fe₃Pt) lay about as far below.", "r²SCAN can give a metal moments that are too large, or that the real one lacks, and can choose the wrong order."], "caution": "Some of these results are doubtful; see the notes after them.", "values": {"formation_energy_eV_per_atom": -0.286, "energy_above_hull_meV_per_atom": 0, "cohesive_energy_eV_per_atom": 4.22, "band_gap_eV": 0.0, "states_at_fermi_level_per_eV_per_atom": 0.25, "unenhanced_sommerfeld_coefficient_mJ_per_K2_per_mol_of_atoms": 0.59, "density_g_per_cm3": 8.26, "volume_Å3_per_atom": 13.35, "magnetic_order": "antiferromagnetic", "kind_of_order_is_decided_in_this_method": true, "net_moment_μB_per_formula_unit": 0.0, "dimensions_of_bonding": 3, "is_polar": false, "nearest_neighbours_Å": {"Co–Co": 2.45, "Co–Ga": 2.48, "Zr–Ga": 2.83}, "neighbours": {"Zr": "8 Ga (2 at 2.83, 2 at 2.91 and 4 at 2.92 Å) and 12 Co (4 at 3.17 and 8 at 3.21 Å)", "Co1": "4 Co at 2.45 Å, 6 Ga (2 at 2.52, 2 at 2.54 and 2 at 2.61 Å) and 2 Zr at 3.17 Å [distorted icosahedron]", "Co2": "4 Co (2 at 2.45 and 2 at 2.47 Å), 6 Ga (2 at 2.48, 2 at 2.55 and 2 at 2.56 Å) and 2 Zr at 3.21 Å [icosahedron]", "Ga1": "6 Co (4 at 2.56 and 2 at 2.61 Å), 7 Ga (1 at 2.66, 2 at 2.98 and 4 at 3.10 Å) and 1 Zr at 2.83 Å", "Ga2": "6 Co (2 at 2.54 and 4 at 2.55 Å), 7 Ga (1 at 2.63, 2 at 2.81 and 4 at 3.10 Å) and 1 Zr at 2.91 Å", "Ga3": "6 Co (4 at 2.48 and 2 at 2.52 Å), 5 Ga (2 at 2.81, 2 at 2.98 and 1 at 3.12 Å) and 2 Zr at 2.92 Å"}, "lowest_mixture_of_other_formulas": [{"formula": "CoGa", "space_group": "Pm-3m", "share_of_atoms": 0.692, "formation_energy_eV_per_atom": -0.189, "structure_is_from": "the Materials Project"}, {"formula": "Co2ZrGa", "space_group": "Fm-3m", "share_of_atoms": 0.154, "formation_energy_eV_per_atom": -0.434, "structure_is_from": "the Materials Project"}, {"formula": "ZrCoGa2", "space_group": "I4mm", "share_of_atoms": 0.154, "formation_energy_eV_per_atom": -0.514, "structure_is_from": "the Materials Project"}], "energy_above_that_mixture_meV_per_atom": -10}, "structure": {"cell": {"a": 4.936, "b": 8.322, "c": 8.453}, "sites": [["Zr", "2a", 0, 0, 0], ["Co", "4h", 0, 0.2614, 0.5], ["Co", "8k", 0.25, 0.25, 0.25], ["Ga", "4g", 0, 0.3401, 0], ["Ga", "4i", 0, 0, 0.3443], ["Ga", "4j", 0.5, 0, 0.1844]], "relaxed_in": "r²SCAN", "before_relaxation": {"source": "a calculated one from the Alexandria database", "space_group": "Immm", "cell": {"a": 5.007, "b": 8.077, "c": 8.562}, "sites": [["Zr", "2a", 0, 0, 0], ["Co", "4h", 0, 0.2609, 0.5], ["Co", "8k", 0.25, 0.25, 0.25], ["Ga", "4g", 0, 0.3383, 0], ["Ga", "4i", 0, 0, 0.3418], ["Ga", "4j", 0.5, 0, 0.1792]]}}, "notes_on_the_results": {"notes": ["The states at the Fermi level are averaged over about 0.1 eV. Its bands overlap so little that this average may be what gives it most of them, so they and the Sommerfeld coefficient are only rough.", "Another structure of this formula, one from the Materials Project in space group Immm too but with its atoms arranged differently, lies 222 meV per atom above the crystal.", "The relaxed crystal is itself among the listed phases, one from Alexandria.", "It has no gap, as the valence and conduction bands overlap, by at least 0.13 eV."]}, "run_times": {"relaxation_and_ground_state": ["The learned potential PET-OMat, first guess at the structure, which DFT may not use (13 atoms): 7 s on 4 vCPUs (AMD EPYC).", "r²SCAN single point, 4 runs (13 atoms, spin-polarised): from 7 s (72 k-points) to 30 s (256 k-points, light settings) on 16 vCPUs (AMD EPYC), summing to 66 s.", "r²SCAN single point, 11 runs: from 24 s (13 atoms, 256 k-points, light settings) to 2.3 min (26 atoms, 250 k-points, spin-polarised) on 4 vCPUs, summing to 16 min.", "r²SCAN relaxation (13 atoms, 256 k-points, spin-polarised, 6 steps): 4 s on one H100 GPU.", "r²SCAN relaxation (13 atoms, 500 k-points, spin-polarised, 4 steps): 26 s on 16 vCPUs (AMD EPYC).", "r²SCAN relaxation, 2 runs (26 atoms, 128 k-points, spin-polarised): 2.0 min (5 steps) and 3.8 min (7 steps) on 4 vCPUs.", "r²SCAN single point, with its SCF unconverged, 6 runs (13 atoms, 256 k-points, spin-polarised, light settings): 3.2 to 15 min each on 4 vCPUs, summing to 49 min.", "r²SCAN single point, 2 runs (13 atoms, 256 k-points, spin-polarised, light settings): 74 s to 2.2 min each on 16 vCPUs.", "r²SCAN single point (13 atoms, 256 k-points, spin-polarised, light settings): 3.5 min on 32 vCPUs (AMD EPYC).", "r²SCAN single point, 3 runs (13 atoms, 256 k-points, spin-polarised, light settings): 68 s to 3.4 min each on one H100 GPU, summing to 5.7 min.", "r²SCAN single point with band energies (26 atoms, 250 k-points, bands at 137 k-points, spin-polarised): 5 s on one H100 GPU.", "r²SCAN single point with band energies, 2 runs (26 atoms, 250 k-points, spin-polarised): 2.9 min (bands at 56 k-points) and 7.7 min (bands at 32 k-points) on 4 vCPUs (Intel Xeon).", "Together these used 8.6 vCPU-hours and 5.9 min of an H100."]}}